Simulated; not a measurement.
{"formula": "Ba2CaB6O12", "space_group": "R-3", "property": "lattice thermal conductivity", "of": {"temperature_K": 300}, "method": {"name": "the phonons' Boltzmann equation with three-phonon, four-phonon and isotope scattering, and wave-like tunnelling between branches, on forces from r²SCAN", "program": "The DFT code, phono3py 4.13 and FourPhonon 1.3, with our own scripts for the force constants", "known_error": "In our test of r²SCAN near 300 K on 7 crystals with such strongly damped phonons, it was typically a factor of 1.4 from the measured value, and mostly too low."}, "notes": ["The conductivity is a mean over directions, for the perfect lattice as it is at 0 K, whether or not that survives to this temperature.", "The force constants were fitted to the forces in 68 randomly displaced supercells, with Born charges found by perturbation theory with r²SCAN.", "The strongest bonds set the cubic forces' share, which says little of a loosely held atom.", "The carriers' medians are weighted by the heat that each mode carries, and that of the free path needn't be the product of the other two. These medians follow whichever modes still carry the heat, so more scattering can raise them.", "Branches are counted from the lowest at each wavevector.", "The phonons' mesh has 225 wavevectors, and a listed mode's share of the heat is that of all its equivalent wavevectors together. The modes nearest Γ also stand for the longer waves that the mesh misses, so their shares, and those of the lowest frequencies, depend on the mesh. The four-phonon rates are sampled at random, so the lifetime and share of a mode that is scattered mostly that way can be far off.", "Tunnelling between branches is in the conductivity, and is left out of the shares of the heat and of the medians.", "The grains' walls are taken to scatter every phonon. The values by axis within one grain have the bulk crystal's tunnelling.", "An element's sites are numbered in the order in which the structure lists them.", "Wavevectors q are in the reciprocal axes of the conventional cell.", "The remaining notes are on the crystal's structure and ground state.", "The gap in r²SCAN is typically 20 to 30% too narrow, by our tests."], "caution": "Some of these results are doubtful; see the notes after them.", "values": {"conductivity_W_per_m_K": 2.0, "conductivity_by_axis_W_per_m_K": {"a": 2.1, "b": 2.1, "c": 1.9}, "isotopically_pure_conductivity_W_per_m_K": 2.0, "conductivity_in_100_nm_grains_W_per_m_K": 1.6, "conductivity_by_axis_within_one_100_nm_grain_W_per_m_K": {"a": 1.8, "b": 1.8, "c": 1.2}, "frequency_below_which_heat_is_carried_in_100_nm_grains_cm-1": {"50%": 61, "90%": 150}, "percent_of_heat_by_the_lowest_three_branches_in_100_nm_grains": 82, "lattice_thermal_diffusivity_mm2_per_s": 1.0, "isochoric_heat_capacity_MJ_per_m3_K": 2.0, "heat_carriers": {"median_free_path_nm": 22, "median_speed_km_per_s": 2.8, "median_lifetime_ps": 5.5, "percent_of_heat_capacity_that_carries_half_the_heat": 0.65}, "frequency_below_which_heat_is_carried_cm-1": {"50%": 49, "90%": 110}, "percent_of_heat_by_frequency_cm-1": {"0 to 40": 36, "40 to 60": 21, "60 to 80": 30, "80 to 100": 3, "100 to 120": 1, "120 to 140": 2, "140 to 160": 1, "160 to 180": 2, "180 to 200": 1, "over 200": 4}, "percent_of_heat_by_branch": {"1": 21, "2": 33, "3": 31, "4": 2, "5": 1, "6": 1, "7 to 63": 11}, "modes_that_carry_the_most_heat": [{"branch": 3, "at": "q = (0, 0, 1/3)", "equivalent_wavevectors": 2, "frequency_cm-1": 24, "speed_km_per_s": 3.8, "lifetime_ps": 66, "percent_of_heat": 8.6}, {"branch": 3, "at": "q = (1/5, 0, 0)", "equivalent_wavevectors": 6, "frequency_cm-1": 67, "speed_km_per_s": 5.3, "lifetime_ps": 5.5, "percent_of_heat": 7.8}, {"branch": 2, "at": "q = (1/5, 0, 0)", "equivalent_wavevectors": 6, "frequency_cm-1": 40, "speed_km_per_s": 3.4, "lifetime_ps": 13, "percent_of_heat": 7.4}, {"branch": 1, "at": "q = (0, 1/5, 1/3)", "equivalent_wavevectors": 6, "frequency_cm-1": 28, "speed_km_per_s": 2.6, "lifetime_ps": 17, "percent_of_heat": 4.8}, {"branch": 3, "at": "q = (1/5, 0, 1/3)", "equivalent_wavevectors": 6, "frequency_cm-1": 66, "speed_km_per_s": 5.1, "lifetime_ps": 4.5, "percent_of_heat": 4.8}, {"branch": 2, "at": "q = (1/5, 0, 1/3)", "equivalent_wavevectors": 6, "frequency_cm-1": 44, "speed_km_per_s": 3.2, "lifetime_ps": 11, "percent_of_heat": 4.6}, {"branch": 2, "at": "q = (0, 1/5, 1/3)", "equivalent_wavevectors": 6, "frequency_cm-1": 38, "speed_km_per_s": 3.3, "lifetime_ps": 10, "percent_of_heat": 4.5}, {"branch": 3, "at": "q = (0, 1/5, 1/3)", "equivalent_wavevectors": 6, "frequency_cm-1": 69, "speed_km_per_s": 4.4, "lifetime_ps": 4.4, "percent_of_heat": 3.4}], "heat_capacity_weighted_anharmonic_linewidth_percent_of_frequency": 4.8, "that_linewidth_without_four_phonon_scattering_percent": 2.1, "cubic_forces_at_classical_thermal_displacements_percent_of_harmonic": 13, "four_phonon_percent_of_heat_carrying_phonons_scattering": 23, "tunnelling_percent_of_conductivity": 15}, "structure": {"cell": {"a": 7.174, "c": 17.61}, "sites": [["Ba", "6c", 0, 0, 0.2084], ["Ca", "3a", 0, 0, 0], ["B", "18f", 0.0462, 0.218, 0.5839], ["O", "18f", 0.0009, 0.25, 0.9131], ["O", "18f", 0.0442, 0.2104, 0.4142]], "relaxed_in": "r²SCAN", "starting_structure": "a measured one from the Crystallography Open Database"}, "ground_state": {"method": "r²SCAN", "program": "dft", "energy_above_hull_meV_per_atom": 0, "magnetic_order": "none"}, "notes_on_the_results": {"notes": ["The conductivity would be 34% higher without four-phonon scattering, and unchanged in the relaxation-time approximation.", "Our own correction for the longest sound waves, which phono3py's mesh samples poorly, gives 15% of the conductivity.", "Tunnelling isn't calculated again for the mean values without four-phonon scattering, with one isotope of each element and in grains, but is held at 0.31 W/(m K).", "By the fitted force constants, the lowest optical mode at Γ is 91 cm⁻¹, moving the atoms mostly along c, with 98% of its kinetic energy on Ba; and the lowest mode of the waves that double the cell, at q = (1/2, 0, 1/2), is 44 cm⁻¹, moving the atoms mostly along c, with 63% of its kinetic energy on Ba and 26% on O (15% on O1 and 11% on O2).", "At 300 K its phonons are strongly damped. Heat then also shifts their frequencies, which is left out, and can change the value by a third or more.", "The widths and the four-phonon share may be too high, and the conductivity too low, since the crystal has stiff bonds, with phonons up to 1541 cm⁻¹, and where such bonds swing, as in a molecular ion, this method can overstate four-phonon scattering.", "A separate calculation of its harmonic spectrum, by frozen waves, found no imaginary mode at its own wavevectors."]}, "run_times": {"this_property": ["Drawing of randomly displaced supercells: 3 s on 4 vCPUs (AMD EPYC).", "r²SCAN single point, 46 runs: from 7 s (105 atoms, 2 k-points) to 21 s (105 atoms, 2×2×2 k-mesh) on 16 vCPUs (AMD EPYC), summing to 8.7 min.", "r²SCAN single point, 26 runs: from 13 s to 18 s (both of those: 63 atoms, 4 k-points) on 4 vCPUs (AMD EPYC), summing to 6.8 min.", "r²SCAN DFPT permittivity and Born charges with their ground state (21 atoms, 50 k-points, further k-points of its own for the field's response): 9 s on 16 vCPUs (AMD EPYC).", "phono3py and FourPhonon, phonon Boltzmann transport with three-phonon scattering and randomly sampled four-phonon processes, after a fit of force constants to given forces (21 atoms, 225 three-phonon q-points): 3.4 min on 16 vCPUs (AMD EPYC).", "Together these used 3.7 vCPU-hours."]}}